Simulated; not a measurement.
{"formula": "TiNi3", "space_group": "P6_3/mmc", "property": "the formation energy and the cohesive energy", "method": {"name": "the RPA on formation and cohesion, starting from the crystal as relaxed in r²SCAN", "program": "VASP 6.6.1", "as_run": ["VASP calculated the energy by the RPA, with exact exchange, on r²SCAN's orbitals, for the structure that r²SCAN relaxed, and moved no atom."], "by_quantity": ["formation energy: RPA; from hcp Ti", "cohesive energy: RPA"], "in_general": "Exact exchange plus correlation in the random-phase approximation (RPA), on r²SCAN's orbitals, for the relaxed crystal, its elements and most free atoms, without vibrations. It takes metals and magnets. In our tests it missed 41 measured formation enthalpies by 0.05 eV per atom on average, and r²SCAN by 0.07. Twelve light insulators' cohesive energies were 0.1 to 0.4 eV per atom below the measurements in Goldzak et al. (2022). VASP gives the exchange and correlation energies. In a second check, our DFT code repeats them for the crystal and most elements, but no free atom. Our own scripts combine and extrapolate runs with several cutoffs, k-meshes, boxes and frozen cores.", "caveats": ["The error is judged from the changes with the k-mesh and from tests against a second program. The cohesive energy's error also has an allowance for the free atoms, which is largest, and partly a guess, for an open d shell. Both errors leave out the RPA's own error.", "The RPA's orbitals, r²SCAN's and not PBEsol's, were chosen here partly because they matched measured energies and volumes slightly better, in tests that may have included this crystal."]}, "notes": ["VASP calculated the energy by the RPA, with exact exchange, on r²SCAN's orbitals, for the structure that r²SCAN relaxed, and moved no atom.", "The error is judged from the changes with the k-mesh and from tests against a second program. The cohesive energy's error also has an allowance for the free atoms, which is largest, and partly a guess, for an open d shell. Both errors leave out the RPA's own error. Between two forms of one formula the elements cancel, which usually leaves an error of 0.01 to 0.025 eV per atom. The calculations went as far as 32 k-points for TiNi₃, with reduced cutoffs on the finest mesh."], "values": {"formation_energy_by_the_RPA_in_eV_per_atom": "-0.43 (from hcp Ti)", "cohesive_energy_by_the_RPA_in_eV_per_atom": 4.77}, "structure": {"cell": {"a": 5.053, "c": 8.237}, "sites": [["Ti", "2a", 0, 0, 0], ["Ti", "2c", "1/3", "2/3", 0.25], ["Ni", "6g", 0.5, 0, 0], ["Ni", "6h", 0.8278, 0.6556, 0.25]], "relaxed_in": "r²SCAN", "starting_structure": "a measured one from the Crystallography Open Database"}, "notes_on_the_results": {"notes": ["Formation energy by the RPA: −0.43 ± 0.05 eV per atom, from hcp Ti (space group P6_3/mmc) and ferromagnetic fcc Ni (space group Fm-3m), whose energies were found beforehand. r²SCAN makes the moments of metallic Ni too large, so the magnetic part of its energy is the RPA's on PBEsol's orbitals, which in VASP changes the metal's energy by only 0.001 eV for each Ni atom. Solid Ti and Ni are as r²SCAN+rVV10 relaxed them.", "r²SCAN itself gives a formation energy of −0.465 eV per atom, from ω-Ti (space group P6/mmm, lower in r²SCAN than its usual form).", "Cohesive energy by the RPA: 4.77 ± 0.48 eV per atom, from free atoms, without zero-point motion. For comparison, it gives 4.6 ± 0.6 for hcp Ti and 4.3 ± 0.6 for ferromagnetic fcc Ni, in eV per atom.", "r²SCAN itself gives a cohesive energy of 5.13 eV per atom. On the same structure as the RPA, exact exchange alone gives −3.5 eV per atom, so that without correlation the crystal wouldn't be bound."], "on_the_method": {"uncertainty_of_the_calculation": {"formation energy": "0.05 eV per atom", "cohesive energy": "0.48 eV per atom"}}}, "run_times": {"this_calculation": ["Choice of k-meshes: 1 s on 4 vCPUs (AMD EPYC).", "VASP, r²SCAN ground state (16 atoms, 12×12×12 k-mesh): 12 min on 16 vCPUs (AMD EPYC).", "VASP, RPA@r²SCAN total energy with its ground state (16 atoms, 4 k-points, 460 eV cutoff, all bands, 307 eV response cutoff): 49 min on 32 vCPUs (AMD EPYC).", "VASP, RPA@r²SCAN total energy at reduced cutoffs with its ground state (16 atoms, 4 k-points, 380 eV cutoff, bands to 220 eV, 150 eV response cutoff): 6.5 min on 16 vCPUs (AMD EPYC).", "VASP, RPA@r²SCAN total energy at reduced cutoffs with its ground state, 2 runs (16 atoms, 380 eV cutoff, bands to 220 eV, 150 eV response cutoff): 47 min (18 k-points) and 93 min (32 k-points) on 32 vCPUs.", "Together these used 106 vCPU-hours."]}}